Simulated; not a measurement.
{"material": "Fd-3m LaMg₂(100) on Im-3m Li(100)", "family": "joints between two conductors", "design": {"substrate": "Li", "film": "LaMg2", "fit": 1}, "method": "One abrupt interface between two stoichiometric slabs in vacuum, at 0 K, with the film strained to the substrate. Indices are on the axes of each space group's standard setting. Each crystal was relaxed beforehand in r²SCAN+rVV10 in VASP. The learned potential PET-MAD ranked its faces and endings, and with D3 chose the arrangement, and but for magnetic metals and some other magnets set the film's thinning and inner displacements and each slab's far face, which DFT holds as they are. r²SCAN+rVV10 in our DFT code (PAW, 480 eV, dipole correction) relaxed up to 6 Å on each side of the interface, and the same atoms of each slab alone, for up to three pairs of endings. The values are those of the pair with the highest work of separation less the cost of its two cuts, which is the potential's less what the bare slabs gain in DFT.", "check_against_measurements": {"summary": "The works were compared with published values for 30 pairs. The 6 pairs of solid elements, whose values rest on estimated surface energies, were 0.27 J/m² off (root mean square), but the 24 of a metal on a carbide, nitride or boride, mostly measured as liquid drops and then raised by 28% (the median by which the solid metals' calculated surface energies exceed their liquids' measured surface tensions), were 1.3 J/m² too high on average, and their differences hardly beat predicting none (1.15 against 1.26 J/m²). The work functions of 41 faces, nearly all of elements, were 0.31 eV off, and 0.11 eV too low on average. Works between other compounds, and the distance, are unchecked. About a fifth of the library was added after this comparison: most of its magnets, ordered alloys and semimetals, every crystal of over 24 atoms, and those with Pr, Nd or a noble gas.", "properties": {"work of separation": {"bar": "missed, with an error in a change of 1.18 J/m², against a bar of 0.45 and 1.44 for predicting no change", "least_change_taken_as_resolved": "1.45 J/m²"}, "contact potential": {"bar": "missed, with an error in a change of 0.41 eV, against a bar of 0.30 and 0.82 for predicting no change", "least_change_taken_as_resolved": "0.45 eV"}}}, "warnings": ["Nothing tests how far the two crystals would react in time, or whether this interface could be grown. Other faces, endings or oxygen contents can give very different values."], "caution": "Some of these results are doubtful; see the notes after them.", "substrate": {"formula": "Li", "space_group": "Im-3m", "lattice_lengths_A": [3.474, 3.474, 3.474], "face": "(100)", "cells_in_the_ending": 1, "outer_planes_before_relaxing": "Li, Li at 1.7 Å", "bare_work_function_eV": 3.03}, "film": {"formula": "LaMg2", "space_group": "Fd-3m", "lattice_lengths_A": [8.759, 8.759, 8.759], "face": "(100)", "cells_in_the_ending": 1, "outer_planes_before_relaxing": "Mg, La at 1.1 Å, Mg₂ at 2.2 Å (the cut goes through a plane of Mg₂, and leaves it partly filled, with Mg)", "on_the_relaxed_bare_face": "each element's outermost atom lies at a depth of 0.0 Å for Mg and 1.0 Å for La", "note": "The lattice lengths are the unstrained crystal's, and the bare levels the strained film's.", "bare_work_function_eV": 3.22}, "fit": "4 cells of LaMg₂(100) on 13 of Li(100), with [01-1] along [02-3], in 156.9 Å² and 163 atoms; the film is strained by +1.1% and +1.1% in the plane and −0.4% along its normal", "values": {"work_of_separation_J_per_m2": 1.25, "shortest_distance_across_A": 2.74, "contact_potential_eV": 0.19}, "standard_errors": {"work_of_separation_J_per_m2": 0.06, "contact_potential_eV": 0.15, "shortest_distance_across_A": 0.06}, "definitions": {"work_of_separation_J_per_m2": "The energy to part the interface into two relaxed slabs, with the film still strained.", "shortest_distance_across_A": "The shortest distance between an atom of the substrate and one of the film.", "contact_potential_eV": "The film's work function less the substrate's, on the bare faces that join.", "standard_errors": "Rough allowances for tied endings, a field in a slab, charge in r²SCAN's bands or a semimetal's gap on the k-mesh. They aren't statistical, and leave out the method's own error."}, "search": ["the learned potential PET-MAD, with D3's dispersion, relaxed 30 placings of 3 pairs of endings, and has a work of separation of 1.36 J/m² for this one", "LaMg₂ ends, before relaxing and in one cell of its face, in Mg, La at 1.1 Å, Mg₂ at 2.2 Å (the cut goes through a plane of Mg₂, and leaves it partly filled, with Mg)"], "other_endings": ["in the same DFT with LaMg₂ ending in Mg₂, La at 1.1 Å, Mg₂ at 2.2 Å, which ranks 0.04 J/m² behind: contact potential +0.48 eV and work of separation 1.15 J/m², with a bare work function of 3.52 eV for LaMg₂ and Mg–Li nearest across (its joined cell's furthest atom, of Li, moved 3.06 Å; less sure, for a rearranged joined cell)", "in the same DFT with LaMg₂ ending in La, Mg₂ at 1.1 Å, La at 2.2 Å, which ranks 0.05 J/m² behind: contact potential −0.09 eV and work of separation 1.13 J/m², with a bare work function of 2.94 eV for LaMg₂ and Mg–Li nearest across (its joined cell's furthest atom, of Li, moved 1.60 Å; less sure, for a rearranged joined cell)", "another pair of endings ties with the first, in this ranking or in the potential's alone, so its values could have come first"], "bonding": "shortest distance across 2.74 Å (Mg–Li, the film's atom first); contacts within 1.17 times their covalent radii and 0.7 Å of both atoms' shortest: Mg–Li 12.7 per nm² at 2.74–3.15 Å, La–Li 10.2 per nm² at 3.10–3.77 Å", "structure": {"cell_A": [[-10.422, -6.948, 0.0], [6.948, -10.422, 0.0], [0.0, 0.0, 38.4]], "symbols": "Li Li Li Li Li Li Li Li Li Li Li Li Li Li Li Li Li Li Li Li Li Li Li Li Li Li Li Li Li Li Li Li Li Li Li Li Li Li Li Li Li Li Li Li Li Li Li Li Li Li Li Li Li Li Li Li Li Li Li Li Li Li Li Li Li Li Li Li Li Li Li Li Li Li Li Li Li Li Li Li Li Li Li Li Li Li Li Li Li Li Li Mg La Mg Mg La Mg Mg La Mg Mg La Mg Mg La Mg Mg La Mg Mg La Mg Mg La Mg Mg La Mg Mg La Mg Mg La Mg Mg La Mg Mg La Mg Mg La Mg Mg La Mg Mg La Mg Mg La Mg Mg La Mg Mg La Mg Mg La Mg Mg La Mg Mg La Mg Mg La Mg Mg La Mg", "substrate_atoms": 91, "positions_from_the_learned_potential_A": [[-6.95, -10.41, 7.24], [-5.21, -8.67, 9.09], [-6.95, -10.42, 10.77], [-5.21, -8.68, 12.46], [-7.01, -10.28, 14.35], [-5.02, -8.81, 15.97], [-6.89, -10.36, 17.88], [-6.95, -6.93, 7.24], [-5.21, -5.2, 9.09], [-6.95, -6.94, 10.77], [-5.21, -5.21, 12.46], [-6.81, -6.88, 14.08], [-5.04, -5.32, 16.28], [-6.96, -5.1, 18.68], [-3.47, -13.88, 7.24], [-1.74, -12.15, 9.09], [-3.47, -13.89, 10.77], [-1.74, -12.16, 12.46], [-3.53, -13.98, 14.11], [-2.11, -12.1, 15.73], [-3.31, -15.92, 17.97], [-3.47, -10.41, 7.24], [-1.74, -8.67, 9.09], [-3.47, -10.42, 10.77], [-1.74, -8.68, 12.46], [-3.59, -10.43, 14.05], [-1.81, -8.8, 15.76], [-3.25, -10.16, 18.21], [-3.47, -6.93, 7.24], [-1.74, -5.2, 9.09], [-3.47, -6.94, 10.77], [-1.74, -5.21, 12.46], [-3.45, -6.87, 14.28], [-1.28, -5.23, 15.78], [-2.68, -6.89, 17.68], [-3.47, -3.46, 7.24], [-1.74, -1.73, 9.09], [-3.47, -3.47, 10.77], [-1.74, -1.74, 12.46], [-3.4, -3.56, 14.11], [-1.65, -1.35, 15.48], [-2.8, -3.38, 16.97], [0.0, -13.88, 7.24], [1.74, -12.15, 9.09], [-0.0, -13.89, 10.77], [1.74, -12.16, 12.46], [-0.12, -14.06, 13.9], [1.48, -12.67, 15.43], [1.3, -13.1, 18.11], [0.0, -10.41, 7.24], [1.74, -8.67, 9.09], [-0.0, -10.42, 10.77], [1.74, -8.68, 12.46], [0.0, -10.44, 14.0], [1.88, -8.59, 16.07], [-0.03, -10.68, 16.78], [0.0, -6.93, 7.24], [1.74, -5.2, 9.09], [-0.0, -6.94, 10.77], [1.74, -5.21, 12.46], [0.09, -7.1, 14.19], [1.74, -5.18, 15.9], [-0.05, -7.22, 17.66], [0.0, -3.46, 7.24], [-8.68, -8.67, 9.09], [-0.0, -3.47, 10.77], [-8.68, -8.68, 12.46], [-0.0, -3.48, 13.99], [-7.59, -7.26, 16.67], [0.96, -2.28, 16.35], [-3.47, -17.36, 7.24], [-1.74, -15.62, 9.09], [-3.47, -17.37, 10.77], [-1.74, -15.63, 12.46], [-9.94, -6.69, 14.53], [-1.37, -14.88, 16.18], [-1.38, -1.28, 18.44], [3.48, -10.41, 7.24], [5.21, -8.67, 9.09], [3.47, -10.42, 10.77], [5.21, -8.68, 12.46], [3.25, -10.39, 14.2], [5.06, -8.65, 15.97], [2.93, -11.14, 17.23], [3.48, -6.93, 7.24], [-5.21, -12.15, 9.09], [3.47, -6.94, 10.77], [-5.21, -12.16, 12.46], [3.48, -6.88, 14.16], [-5.17, -12.38, 16.23], [2.43, -6.34, 18.38], [0.81, -10.76, 31.16], [-5.94, -6.27, 30.15], [0.56, -13.2, 29.25], [-2.05, -14.94, 29.25], [-3.33, -4.55, 28.2], [-6.81, -4.96, 27.07], [-1.6, -12.79, 27.05], [1.88, -12.36, 25.97], [-7.24, -7.15, 24.93], [-4.63, -5.41, 24.93], [-0.75, -14.1, 23.9], [1.03, -11.05, 22.79], [-4.18, -3.2, 22.8], [-5.89, -6.26, 21.71], [0.51, -13.26, 20.79], [-2.03, -14.97, 20.68], [-3.42, -4.6, 19.82], [-1.63, -12.75, 18.55], [-4.4, -14.23, 31.16], [-0.73, -2.79, 30.15], [5.77, -9.73, 29.25], [3.16, -11.47, 29.25], [-8.54, -8.02, 28.2], [-1.6, -1.49, 27.07], [3.62, -9.32, 27.05], [-3.33, -15.83, 25.97], [-2.03, -3.67, 24.93], [0.58, -1.93, 24.93], [4.46, -10.63, 23.84], [-4.21, -14.53, 22.8], [-9.42, -6.71, 22.82], [-0.68, -2.77, 21.6], [5.75, -9.73, 20.68], [3.19, -11.49, 20.45], [-8.66, -8.11, 19.78], [3.7, -8.9, 18.6], [-2.66, -5.55, 31.16], [-2.47, -11.48, 30.15], [-2.91, -7.99, 29.25], [-5.52, -9.73, 29.25], [0.14, -9.76, 28.2], [-3.34, -10.17, 27.07], [-5.07, -7.58, 27.05], [-1.59, -7.15, 25.97], [-3.76, -12.36, 24.93], [-1.16, -10.62, 24.93], [-4.19, -8.88, 23.84], [-2.44, -5.86, 22.79], [-0.74, -8.45, 22.77], [-2.53, -11.52, 21.63], [-2.9, -8.04, 20.54], [-5.48, -9.77, 20.62], [0.22, -9.8, 19.72], [-5.32, -7.52, 18.62], [-7.87, -9.02, 31.16], [2.74, -8.01, 30.15], [2.3, -4.52, 29.25], [-0.31, -6.26, 29.25], [-5.07, -13.23, 28.2], [1.87, -6.7, 27.07], [0.14, -4.11, 27.05], [-6.8, -10.62, 25.97], [1.45, -8.88, 24.93], [4.05, -7.15, 24.93], [1.0, -5.41, 23.84], [-7.66, -9.33, 22.8], [-5.95, -11.92, 22.79], [2.7, -7.99, 21.67], [2.28, -4.53, 20.61], [-0.27, -6.29, 20.55], [-4.86, -13.12, 19.71], [-0.04, -4.1, 18.41]], "relaxed_positions_A": [[-6.95, -10.41, 7.24], [-5.21, -8.67, 9.09], [-6.95, -10.42, 10.77], [-5.21, -8.68, 12.46], [-7.0, -10.26, 14.37], [-5.03, -8.79, 16.01], [-6.9, -10.35, 17.9], [-6.95, -6.93, 7.24], [-5.21, -5.2, 9.09], [-6.95, -6.94, 10.77], [-5.21, -5.21, 12.46], [-6.84, -6.9, 14.12], [-5.08, -5.31, 16.28], [-6.95, -5.06, 18.7], [-3.47, -13.88, 7.24], [-1.74, -12.15, 9.09], [-3.47, -13.89, 10.77], [-1.74, -12.16, 12.46], [-3.51, -13.97, 14.16], [-2.06, -12.05, 15.75], [-3.35, -15.99, 18.0], [-3.47, -10.41, 7.24], [-1.74, -8.67, 9.09], [-3.47, -10.42, 10.77], [-1.74, -8.68, 12.46], [-3.62, -10.44, 14.06], [-1.84, -8.79, 15.71], [-3.24, -10.1, 18.22], [-3.47, -6.93, 7.24], [-1.74, -5.2, 9.09], [-3.47, -6.94, 10.77], [-1.74, -5.21, 12.46], [-3.48, -6.85, 14.28], [-1.25, -5.26, 15.75], [-2.72, -6.87, 17.67], [-3.47, -3.46, 7.24], [-1.74, -1.73, 9.09], [-3.47, -3.47, 10.77], [-1.74, -1.74, 12.46], [-3.37, -3.55, 14.13], [-1.61, -1.32, 15.46], [-2.78, -3.4, 16.93], [0.0, -13.88, 7.24], [1.74, -12.15, 9.09], [-0.0, -13.89, 10.77], [1.74, -12.16, 12.46], [-0.12, -14.09, 13.97], [1.51, -12.64, 15.42], [1.39, -13.04, 18.13], [0.0, -10.41, 7.24], [1.74, -8.67, 9.09], [-0.0, -10.42, 10.77], [1.74, -8.68, 12.46], [0.02, -10.43, 14.03], [1.89, -8.53, 16.08], [0.04, -10.6, 16.81], [0.0, -6.93, 7.24], [1.74, -5.2, 9.09], [-0.0, -6.94, 10.77], [1.74, -5.21, 12.46], [0.11, -7.1, 14.19], [1.79, -5.19, 15.91], [-0.1, -7.23, 17.7], [0.0, -3.46, 7.24], [-8.68, -8.67, 9.09], [-0.0, -3.47, 10.77], [-8.68, -8.68, 12.46], [0.01, -3.47, 14.0], [-7.59, -7.24, 16.71], [0.98, -2.28, 16.34], [-3.47, -17.36, 7.24], [-1.74, -15.62, 9.09], [-3.47, -17.37, 10.77], [-1.74, -15.63, 12.46], [-9.93, -6.67, 14.56], [-1.44, -14.86, 16.24], [-1.43, -1.3, 18.47], [3.48, -10.41, 7.24], [5.21, -8.67, 9.09], [3.47, -10.42, 10.77], [5.21, -8.68, 12.46], [3.25, -10.36, 14.2], [5.04, -8.6, 16.03], [3.0, -11.11, 17.17], [3.48, -6.93, 7.24], [-5.21, -12.15, 9.09], [3.47, -6.94, 10.77], [-5.21, -12.16, 12.46], [3.5, -6.86, 14.17], [-5.15, -12.31, 16.16], [2.39, -6.32, 18.41], [0.81, -10.78, 31.32], [-5.95, -6.3, 30.31], [0.56, -13.23, 29.41], [-2.05, -14.97, 29.42], [-3.34, -4.58, 28.36], [-6.82, -4.99, 27.24], [-1.6, -12.82, 27.22], [1.88, -12.39, 26.13], [-7.24, -7.18, 25.09], [-4.64, -5.44, 25.09], [-0.73, -14.17, 23.98], [1.02, -11.08, 22.89], [-4.19, -3.24, 22.91], [-5.96, -6.29, 21.87], [0.52, -13.28, 20.84], [-2.05, -14.99, 20.72], [-3.33, -4.56, 19.87], [-1.58, -12.75, 18.57], [-4.41, -14.26, 31.32], [-0.74, -2.82, 30.31], [5.77, -9.75, 29.41], [3.16, -11.5, 29.42], [-8.55, -8.05, 28.36], [-1.61, -1.52, 27.24], [3.61, -9.34, 27.22], [-3.33, -15.86, 26.13], [-2.03, -3.7, 25.09], [0.57, -1.96, 25.09], [4.47, -10.67, 23.9], [-4.21, -14.54, 22.88], [-9.44, -6.74, 22.91], [-0.74, -2.8, 21.74], [5.74, -9.72, 20.72], [3.17, -11.5, 20.52], [-8.67, -8.13, 19.82], [3.59, -8.91, 18.7], [-2.67, -5.57, 31.32], [-2.48, -11.51, 30.31], [-2.92, -8.02, 29.41], [-5.53, -9.76, 29.42], [0.14, -9.79, 28.36], [-3.34, -10.2, 27.24], [-5.08, -7.61, 27.22], [-1.6, -7.18, 26.13], [-3.77, -12.39, 25.09], [-1.16, -10.65, 25.09], [-4.18, -8.92, 23.9], [-2.45, -5.88, 22.89], [-0.74, -8.46, 22.87], [-2.49, -11.5, 21.8], [-2.91, -8.05, 20.6], [-5.49, -9.77, 20.66], [0.16, -9.82, 19.81], [-5.35, -7.5, 18.67], [-7.88, -9.05, 31.32], [2.74, -8.03, 30.31], [2.29, -4.54, 29.41], [-0.32, -6.29, 29.42], [-5.07, -13.26, 28.36], [1.87, -6.73, 27.24], [0.14, -4.13, 27.22], [-6.81, -10.65, 26.13], [1.44, -8.91, 25.09], [4.05, -7.17, 25.09], [1.03, -5.46, 23.91], [-7.68, -9.36, 22.9], [-5.93, -11.94, 22.87], [2.7, -7.96, 21.84], [2.3, -4.55, 20.68], [-0.27, -6.3, 20.62], [-4.85, -13.12, 19.67], [-0.0, -4.12, 18.43]], "largest_force_eV_per_A": 0.03}, "notes_on_the_results": {"warnings": ["The joined cell has rearranged, moving an atom of Li in Li by 2.1 Å, and another search could end elsewhere."]}, "run_times": ["structure search with the learned potential PET-MAD and D3 (163 atoms): 253 s on 16 vCPUs (Intel Xeon).", "r²SCAN+rVV10 relaxation of a slab in our DFT code, 7 runs (72 to 163 atoms): 16 to 525 s each on 16 vCPUs (AMD EPYC, Intel Xeon).", "r²SCAN+rVV10 single point of a slab in our DFT code, 7 runs (72 to 163 atoms): 44 to 756 s each on 16 vCPUs (Intel Xeon)."]}